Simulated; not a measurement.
{"formula": "WMo2S6", "space_group": "P3m1", "property": "relaxed structure and formation energy", "method": {"name": "r²SCAN+rVV10", "program": "dft", "known_error": "On layered crystals in our tests, it missed measured formation enthalpies by 0.08 eV per atom and volumes by 1.9% on average. Its competing phases and elements may have used any of our builds. Put on one zero, their energies agreed within 0.13 meV per atom in nine of ten, but about one magnetic run in fifty ended in another state."}, "notes": ["A learned potential took the relaxation's first steps, and DFT finished it. No distortion of lower symmetry was looked for, except any that an order of spins or orbitals brings, so the crystal may be unstable against one.", "The values with spin–orbit coupling rest on a further run, with no atom moved. All the others leave it out.", "The hull is built from a list of measured and predicted phases of these elements, in the same method. Most of those were relaxed by a learned potential and then loosely by DFT, which in a few left the potential's cell as it was.", "In our tests the cohesive energies of 22 transition metals missed by 0.4 eV per atom on average, and a compound carries its elements' errors in proportion.", "A label such as Mo1 counts that element's sites, in the structure's order.", "The formation energy is relative to bcc W, bcc Mo and orthorhombic S₈."], "caution": "Some of these results are doubtful; see the notes after them.", "values": {"formation_energy_eV_per_atom": -0.958, "energy_above_hull_meV_per_atom": 8, "cohesive_energy_eV_per_atom": 5.28, "band_gap_eV": 1.08, "gap_is_direct": false, "least_direct_gap_eV": 1.59, "density_g_per_cm3": 5.62, "volume_Å3_per_atom": 18.65, "magnetic_order": "none", "formation_energy_with_spin_orbit_eV_per_atom": -0.949, "band_gap_with_spin_orbit_eV": 1.07, "least_direct_gap_with_spin_orbit_eV": 1.36, "dimensions_of_bonding": 2, "is_polar": true, "nearest_neighbours_Å": {"Mo–S": 2.4, "W–S": 2.41}, "neighbours": {"W": "6 S at 2.41 Å and 6 W at 3.17 Å [WS₆ trigonal prism]", "Mo1 and Mo2": "6 S at 2.40 Å and 6 Mo at 3.17 Å [MoS₆ trigonal prism]", "S1, S2, S4 and S5": "3 Mo at 2.40 Å", "S3 and S6": "3 W at 2.41 Å"}, "lowest_mixture_of_other_formulas": [{"formula": "MoS2", "space_group": "P6_3/mmc", "share_of_atoms": 0.667, "formation_energy_eV_per_atom": -0.991, "structure_is_from": "the Materials Project"}, {"formula": "WS2", "space_group": "P6_3/mmc", "share_of_atoms": 0.333, "formation_energy_eV_per_atom": -0.916, "structure_is_from": "the Materials Project"}], "energy_above_that_mixture_meV_per_atom": 8}, "structure": {"cell": {"a": 3.171, "c": 19.266}, "sites": [["W", "1a", 0, 0, 0], ["Mo", "1a", 0, 0, 0.3538], ["Mo", "1b", "1/3", "2/3", 0.6765], ["S", "1a", 0, 0, 0.5958], ["S", "1a", 0, 0, 0.7573], ["S", "1b", "1/3", "2/3", 0.0811], ["S", "1b", "1/3", "2/3", 0.273], ["S", "1b", "1/3", "2/3", 0.4346], ["S", "1b", "1/3", "2/3", 0.9189]], "relaxed_in": "r²SCAN+rVV10", "before_relaxation": {"source": "a calculated one from the Alexandria database", "space_group": "P3m1", "cell": {"a": 3.19, "c": 21.47}, "sites": [["W", "1a", 0, 0, 0], ["Mo", "1a", 0, 0, 0.3462], ["Mo", "1b", "1/3", "2/3", 0.6748], ["S", "1a", 0, 0, 0.6019], ["S", "1a", 0, 0, 0.7477], ["S", "1b", "1/3", "2/3", 0.0732], ["S", "1b", "1/3", "2/3", 0.2733], ["S", "1b", "1/3", "2/3", 0.4191], ["S", "1b", "1/3", "2/3", 0.9268]]}}, "notes_on_the_results": {"notes": ["In a separate calculation of its elastic constants at 0 K, a strain lowered the structure's energy, so it came out mechanically unstable. These values are for it undistorted.", "Through its 6 S, W shares edges with 6 W. Through its 6 S, each Mo shares edges with 6 Mo.", "The strongest bonds, judged by their lengths, form layers, and the shortest contact between those is S–S at 3.61 Å.", "Another structure of this formula, one from the Materials Project in space group P3m1 too but with its atoms arranged differently, lies 15 meV per atom above the crystal.", "No moments survive from a start with parallel spins.", "The band gap is indirect, from A to K. The least direct gap lies at H.", "At its size, the gap in r²SCAN+rVV10 is typically 20 to 40% too narrow, by our tests, and can be under half the real one."]}, "run_times": {"relaxation_and_ground_state": ["The learned potential PET-MAD, first guess at the structure, which DFT may not use (9 atoms): 13 s on 4 vCPUs (AMD EPYC).", "r²SCAN+rVV10 single point, 2 runs (9 atoms): 8 s (36 k-points) and 15 s (98 k-points, spin-polarised) on 4 vCPUs (AMD EPYC).", "r²SCAN+rVV10 relaxation (9 atoms, 98 k-points, 7 steps): 30 s on 4 vCPUs (AMD EPYC).", "r²SCAN+rVV10 relaxation (9 atoms, 288 k-points, 2 steps): 7 s on 16 vCPUs (AMD EPYC).", "r²SCAN+rVV10 single point with band energies, 2 runs (9 atoms, 98 k-points): 14 s (bands at 34 k-points) and 19 s (bands at 72 k-points) on 4 vCPUs (AMD EPYC).", "r²SCAN+rVV10+SOC single point with band energies (9 atoms, 36 k-points, bands at 11 k-points): 9 s on 16 vCPUs (AMD EPYC).", "Together these used 11 vCPU-minutes."]}}